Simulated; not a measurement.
{"formula": "DyMg2Cu9", "space_group": "P6_3/mmc", "property": "electric field gradients and quadrupole couplings", "method": {"name": "r²SCAN", "program": "our DFT code", "known_error": "In our tests on 74 crystals, 83 quadrupole couplings of various elements lay typically 10% from the measured ones, and within 25% four times in five, though small ones can be far off."}, "notes": ["The gradients are for atoms at rest. Vzz is the tensor's principal value of largest size. A coupling is the size of eQVzz/h, for the isotope's tabulated quadrupole moment Q (Stone, IAEA, INDC(NDS)-0833, 2021). A site's number counts its element's sites in the structure's order.", "In our tests on five metals of lanthanides with 4f in the core, each relaxed in both codes, our DFT code's and VASP's gradients at atoms other than the lanthanide and Pt differed by up to a quarter, and small ones and their asymmetries by more.", "Any hyperfine field from the 4f moments of Dy is left out.", "The remaining notes are on the crystal's structure and ground state.", "Dy is calculated as trivalent, with its 4f electrons held in the core, so their moment and levels are left out. Its PAW file is pslibrary's, regenerated with an added f projector that was set by agreement with VASP."], "caution": "Some of these results are doubtful; see the notes after them.", "values": {"sites": {"Dy": {"Vzz_1e21_V_per_m2": null}, "Mg": {"Vzz_1e21_V_per_m2": 0.03}, "Cu1": {"Vzz_1e21_V_per_m2": -4.38, "asymmetry": 0.0, "Vzz_axis": "along c", "isotope": "63Cu", "quadrupole_coupling_size_MHz": 23.3, "highest_NQR_line_MHz": 11.7}, "Cu2": {"Vzz_1e21_V_per_m2": -3.88, "asymmetry": 0.0, "Vzz_axis": "along c", "isotope": "63Cu", "quadrupole_coupling_size_MHz": 20.6, "highest_NQR_line_MHz": 10.3}, "Cu3": {"Vzz_1e21_V_per_m2": -4.71, "asymmetry": 0.0, "Vzz_axis": "along c", "isotope": "63Cu", "quadrupole_coupling_size_MHz": 25.1, "highest_NQR_line_MHz": 12.5}, "Cu4": {"Vzz_1e21_V_per_m2": -4.44, "asymmetry": 0.6, "Vzz_axis": "at 39° to its shortest bond (to Cu)", "isotope": "63Cu", "quadrupole_coupling_size_MHz": 23.6, "highest_NQR_line_MHz": 12.5}}}, "structure": {"cell": {"a": 4.955, "c": 16.019}, "sites": [["Dy", "2c", "1/3", "2/3", 0.25], ["Mg", "4f", "1/3", "2/3", 0.0325], ["Cu", "2a", 0, 0, 0], ["Cu", "2b", 0, 0, 0.25], ["Cu", "2d", "1/3", "2/3", 0.75], ["Cu", "12k", 0.1678, 0.3356, 0.6235]], "relaxed_in": "r²SCAN", "starting_structure": "a calculated one from the Materials Project"}, "ground_state": {"method": "r²SCAN", "program": "our DFT code", "energy_above_hull_meV_per_atom": 0, "magnetic_order_without_4f_moments": "none"}, "notes_on_the_results": {"notes": ["In 10²¹ V/m², Vzz comes out as +10.9 (asymmetry 0.00) at Dy. That isn't given as a value, since the 4f electrons are frozen as a round shell, which leaves out their own gradient.", "By Löwdin's projections, Cu1's d orbitals hold 9.81 electrons, and dxy + dx²−y² − (dxz + dyz)/2 − dz² is +0.02, with z along the axis of Vzz; Cu3's d orbitals hold 9.74 electrons, and dxy + dx²−y² − (dxz + dyz)/2 − dz² is +0.01, with z along the axis of Vzz; Cu4's d orbitals hold 9.79 electrons, and dxy + dx²−y² − (dxz + dyz)/2 − dz² is +0.01, with z along the axis of Vzz. These counts move charge from anions to cations, so they compare only between sites with like neighbours, and to about 0.03 electron. A positive imbalance makes Vzz more positive, but uneven p orbitals, which aren't counted, often outweigh it.", "At Mg, a coarser mesh of k-points may change the gradient by up to a quarter, or by 0.04 × 10²¹ V/m² where it is small.", "At Mg the asymmetry comes out as 0.00, and 25Mg's coupling and highest NQR line as 0.165 and 0.049 MHz. Only Vzz is given as a value, and it shows only that the gradient is near zero, since in a metal so small a one may be mostly the k-mesh's noise."]}, "run_times": {"this_property": ["Our DFT code, r²SCAN single point with electric field gradients, 2 runs (24 atoms): 17 s (300 k-points) and 35 s (676 k-points) on 16 vCPUs (AMD EPYC).", "Our DFT code, r²SCAN single point (24 atoms, 400 k-points): 50 s on 16 vCPUs (AMD EPYC).", "Together these used 27 vCPU-minutes."]}}